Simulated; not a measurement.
{"formula": "Li6BeZrF12", "space_group": "I4_1/amd", "property": "refractive index and optical absorption", "method": {"name": "r²SCAN by independent particles, moved to HSE06's gap, without excitons, local fields, phonons or spin–orbit coupling", "program": "dft", "known_error": "In our tests on 54 crystals with direct gaps over 1.2 eV, it missed the refractive index measured below the gap by 3% on average, while Abbe numbers were about a quarter too high, and absorption near the edge was often only half the measured."}, "notes": ["The onsets rest on HSE06's gap, which is too narrow in such halides, and leave out excitons, which lower a real edge and so take back part of that error. In our tests on five, that gap lay from 1.5 eV under the measured edge of absorption to 0.3 above it.", "Coordinates of k are in the reciprocal axes of the conventional cell.", "The remaining notes are on the crystal's structure and ground state.", "The gap of a halide in r²SCAN is typically 25 to 35% too narrow, by our tests."], "structure": {"origin_choice": 2, "cell": {"a": 6.542, "c": 18.397}, "sites": [["Li", "8e", 0, 0.25, 0.103], ["Li", "16f", 0.2352, 0, 0], ["Be", "4a", 0, 0.75, 0.125], ["Zr", "4b", 0, 0.25, 0.375], ["F", "16h", 0, 0.0197, 0.2901], ["F", "16h", 0, 0.0365, 0.5772], ["F", "16h", 0, 0.0572, 0.9255]], "relaxed_in": "r²SCAN", "starting_structure": "a measured one from the Crystallography Open Database"}, "values": {"refractive_index_at_long_wavelengths": 1.43, "electronic_permittivity": 2.05, "refractive_index_at_589_nm": 1.44, "refractive_index_at_589_nm_by_polarisation": {"across c": 1.44, "along c": 1.43}, "birefringence_at_long_wavelengths": 0.007, "birefringence_at_589_nm": 0.007, "abbe_number": 100, "onset_of_direct_absorption_at_1_per_μm_eV": 8.78, "onset_above_band_gap_eV": 0.04, "onset_of_direct_absorption_at_10_per_μm_eV": 9.08, "direct_absorption_at_589_nm_per_μm": 0, "efficiency_of_an_ideal_solar_cell_0.5_μm_thick_by_direct_absorption_percent": 0.0}, "ground_state": {"method": "r²SCAN", "program": "dft", "energy_above_hull_meV_per_atom": 10, "magnetic_order": "none"}, "notes_on_the_results": {"notes": ["Every transition is moved up by 1.60 eV, which makes the least direct gap 8.76 eV, as in HSE06. The band gap in HSE06 is 8.74 eV, and without phonons nothing is absorbed between the two.", "The transition across r²SCAN's least direct gap, at a point near k = (0.4, 0, 1), is forbidden or nearly so: its Kane energy 2|p|²/m is under 0.01 eV. The first transition at that point whose mean Kane energy is 1 eV or more lies 2.11 eV higher.", "The polarisations' onsets lie close together: their spread, from where one reaches 1 per μm to where all do, is 0.03 eV.", "Up to 16 eV, the mean ε₂, smoothed, has peaks of 0.67 at 9.4 eV, 1.4 at 10.8 eV, 2.7 at 11.8 eV and 2.5 at 12.7 eV."]}, "run_times": {"this_property": ["HSE06 single point with band energies (40 atoms, 16 k-points, bands at 5 k-points): 35 s on 16 vCPUs (AMD EPYC).", "r²SCAN single point with independent-particle optics, 2 runs (40 atoms, 75 k-points): 29 s (1 k-point for the optics, 85 empty bands) and 7.5 min (118 empty bands) on 4 vCPUs (AMD EPYC).", "Together these used 41 vCPU-minutes."]}}